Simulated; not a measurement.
{"formula": "SrZn2P2", "space_group": "P-3m1", "property": "electronic permittivity and Born charges", "method": {"name": "HSE06 perturbation theory, with the ions held, on the structure from r²SCAN", "program": "dft", "known_error": "In our tests of HSE06 on 19 crystals without moments, the electronic permittivity was typically 2% from the measured one, and at worst 35% too low."}, "notes": ["The indices and the reflectance, at normal incidence, hold well below the gap and above the vibrations, and the polarisability is by Clausius and Mossotti's relation. A single permittivity is a mean over directions, and the single index and the reflectance follow from the mean electronic permittivity. The principal indices are listed lowest first, and the birefringence is their spread.", "Tensors have x along a and y in the plane of a and b, and a Born tensor is that of the atom at its site's listed position, with a row for each direction of the field.", "The structure's stability wasn't tested in HSE06."], "caution": "Some of these results are doubtful; see the notes after them.", "structure": {"cell": {"a": 4.08, "c": 7.101}, "sites": [["Sr", "1a", 0, 0, 0], ["Zn", "2d", "1/3", "2/3", 0.3708], ["P", "2d", "1/3", "2/3", 0.7243]], "relaxed_in": "r²SCAN", "starting_structure": "a calculated one from the Materials Project"}, "values": {"electronic_permittivity": 8.91, "refractive_index": 2.99, "principal_refractive_indices": [2.945, 3.005, 3.005], "birefringence": 0.06, "reflectance_below_the_gap": 0.248, "electronic_polarisability_Å3_per_formula_unit": 17.7, "electronic_permittivity_tensor": [[9.03, 0, 0], [0, 9.03, 0], [0, 0, 8.67]], "born_charges_e": [{"site": "Sr", "mean": 2.62, "tensor": [[2.17, 0, 0], [0, 2.17, 0], [0, 0, 3.53]]}, {"site": "Zn", "mean": 1.8, "tensor": [[1.95, 0, 0], [0, 1.95, 0], [0, 0, 1.5]]}, {"site": "P", "mean": -3.11, "tensor": [[-3.04, 0, 0], [0, -3.04, 0], [0, 0, -3.26]]}]}, "ground_state": {"method": "r²SCAN", "program": "dft", "energy_above_hull_meV_per_atom": 0, "magnetic_order": "none"}, "notes_on_the_results": {"notes": ["Where the gap without exact exchange is narrow or closed, as it is here, HSE06's electronic permittivity can be far off.", "The remaining notes are on the crystal's structure and ground state.", "At its size, the gap in r²SCAN is typically 20 to 40% too narrow, by our tests, and can be under half the real one."]}, "run_times": {"this_property": ["HSE06 single point (5 atoms, 81 k-points): 9 s on 16 vCPUs (AMD EPYC).", "HSE06 DFPT permittivity and Born charges with their ground state (5 atoms, 81 k-points, 160-point k-mesh for the field's response in a reduced basis, 18-point k-mesh for the exact exchange in that response): 6.2 min on 16 vCPUs (AMD EPYC).", "Together these used 1.7 vCPU-hours."]}}